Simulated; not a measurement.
{"formula": "Eu2SAt2", "space_group": "R-3m", "property": "relaxed structure and formation energy", "method": {"name": "r²SCAN+rVV10", "program": "our DFT code", "known_error": "On layered crystals in our tests, it missed measured formation enthalpies by 0.08 eV per atom and volumes by 1.9% on average."}, "notes": ["DFT took every step of the relaxation. No distortion of lower symmetry was looked for, except any that an order of spins or orbitals brings, so the crystal may be unstable against one.", "The hull is built from a list of measured and predicted phases of these elements, in the same method. Most of those were relaxed by a learned potential and then loosely by DFT, which in a few left the potential's cell as it was.", "Our list of phases has no other structure of this formula, so none was compared.", "Nearly all the compounds of At from which the hull is built are copies of like elements' compounds, so a missing competing phase is likelier than usual.", "r²SCAN can make the volume of a compound of divalent Eu 5% too small. Spin–orbit coupling, left out unless a result names it, is strong in At. In our r²SCAN tests it raised four astatides' formation energies by 0.2 eV per At atom, lowered KAtF₄'s by as much, and narrowed the astatides' gaps by up to 0.9 eV.", "Astatine has no stable isotope, so this crystal is radioactive."], "caution": "Some of these results are doubtful; see the notes after them.", "structure": {"cell": {"a": 4.378, "c": 32.489}, "sites": [["Eu", "6c", 0, 0, 0.3824], ["S", "3a", 0, 0, 0], ["At", "6c", 0, 0, 0.2198]], "relaxed_in": "r²SCAN+rVV10", "before_relaxation": {"source": "a guess, made by putting other elements into a structure that a learned potential had relaxed, and scaling its cell", "space_group": "R-3m", "cell": {"a": 4.34, "c": 35.211}, "sites": [["Eu", "6c", 0, 0, 0.3773], ["S", "3a", 0, 0, 0], ["At", "6c", 0, 0, 0.2283]]}}, "values": {"formation_energy_eV_per_atom": -1.903, "energy_above_hull_meV_per_atom": 45, "band_gap_eV": 0.0, "states_at_fermi_level_per_eV_per_atom": 0.13, "unenhanced_sommerfeld_coefficient_mJ_per_K2_per_mol_of_atoms": 0.31, "density_g_per_cm3": 6.98, "volume_Å3_per_atom": 35.96, "magnetic_order": "ferromagnetic", "kind_of_order_is_decided_in_this_method": false, "net_moment_μB_per_formula_unit": 14.0, "formation_energy_with_spin_orbit_eV_per_atom": -1.818, "band_gap_with_spin_orbit_eV": 0.0, "states_at_fermi_level_with_spin_orbit_per_eV_per_atom": null, "dimensions_of_bonding": 2, "is_polar": false, "nearest_neighbours_Å": {"Eu–S": 2.99, "Eu–At": 3.28}, "neighbours": {"Eu": "3 S at 2.99 Å and 3 At at 3.28 Å [EuS₃At₃ octahedron, angles 84 to 94°]", "S": "6 Eu at 2.99 Å", "At": "3 Eu at 3.28 Å"}, "lowest_mixture_of_other_formulas": [{"formula": "EuAt2", "space_group": "P-3m1", "share_of_atoms": 0.6, "formation_energy_eV_per_atom": -1.584, "structure_is_by_analogy": true}, {"formula": "EuS", "space_group": "Fm-3m", "share_of_atoms": 0.4, "formation_energy_eV_per_atom": -2.493, "structure_is_from": "the Materials Project"}], "energy_above_that_mixture_meV_per_atom": 45}, "notes_on_the_results": {"notes": ["The values with spin–orbit coupling rest on a further run, with no atom moved and the spins started along c. All the others leave it out. In our tests on six compounds, our DFT code and VASP differed by 0.01 eV per atom on average in the coupling's effect on the formation energy. The states vary steeply with energy near the Fermi level, so their average can be far from the density at that level itself.", "The states at the Fermi level are averaged over about 0.1 eV. Its bands overlap so little that this average may be what gives it most of them, so they and the Sommerfeld coefficient are only rough.", "Through its 3 S, Eu shares edges with 3 Eu, and corners with 9 Eu (Eu–S–Eu 94 to 180°). That count leaves out At.", "The strongest bonds, judged by their lengths, form layers, and the shortest contact between those is At–At at 4.28 Å.", "The formation energy is relative to distorted bcc Eu (antiferromagnetic in r²SCAN+rVV10), orthorhombic S₈ and solid At₂ (a calculated form, as the solid has never been made).", "The magnetic order is undecided, since the lowest states are too close to rank with confidence.", "Any gap is under 0.05 eV, as the valence and conduction bands touch or nearly do. r²SCAN puts europium's filled 4f states too high, which often closes a gap, and then makes its magnetic order unreliable. In that functional the crystal's electrons nearly fill whole bands, so the real one may well be a semiconductor.", "With spin–orbit coupling it has no gap, as the valence and conduction bands, of both spins together, overlap by at least 0.04 eV.", "r²SCAN+rVV10 can choose the wrong magnetic order in a metal."]}, "run_times": {"relaxation_and_ground_state": ["Our DFT code, r²SCAN+rVV10 single point, 8 runs (5 atoms, spin-polarised): from 33 s to 87 s (both of those: 338 k-points, light settings) on 4 vCPUs (Intel Xeon), summing to 8.2 min.", "Our DFT code, r²SCAN+rVV10 single point, 10 runs (spin-polarised, light settings): from 19 s (10 atoms, 196 k-points) to 2.5 min (20 atoms, 108 k-points) on 16 vCPUs, summing to 11 min.", "Our DFT code, r²SCAN+rVV10 relaxation, 4 runs (spin-polarised): from 41 s (5 atoms, 338 k-points, 2 steps) to 5.0 min (5 atoms, 242 k-points, 24 steps) on 16 vCPUs (Intel Xeon), summing to 8.3 min.", "Our DFT code, r²SCAN+rVV10 single point with band energies, 4 runs (5 atoms, 578 k-points, spin-polarised): from 36 s (bands at 2 k-points) to 87 s (bands at 526 k-points) on 16 vCPUs (Intel Xeon), summing to 3.7 min.", "Our DFT code, r²SCAN+rVV10 single point with density of states (5 atoms, 121 k-points, 968-point k-mesh for the density of states, spin-polarised): 9 s on 16 vCPUs (AMD EPYC).", "Our DFT code, r²SCAN+rVV10+SOC single point with density of states (5 atoms, 121 k-points, 968-point k-mesh for the density of states): 2.6 min on 16 vCPUs (Intel Xeon).", "Our DFT code, r²SCAN+rVV10+SOC single point with band energies (5 atoms, 121 k-points, bands at 14 k-points): 78 s on 16 vCPUs (Intel Xeon).", "Together these used 7.6 vCPU-hours."]}}